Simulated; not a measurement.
{"formula": "C8H16CuF6N4O4V", "space_group": "P2/c", "property": "electric field gradients and quadrupole couplings", "method": {"name": "r²SCAN+rVV10", "program": "dft", "known_error": "In our tests on 74 crystals, none a known magnet or with a U, 83 quadrupole couplings lay typically 10% from the measured ones, but small ones can be far off, and in four salts with nearly degenerate d orbitals Fe's Mössbauer splittings were mostly 1.6 to 3 times too large."}, "notes": ["The gradients are for atoms at rest. Vzz is the tensor's principal value of largest size. A coupling is the size of eQVzz/h, for the isotope's tabulated quadrupole moment Q (Stone, IAEA, INDC(NDS)-0833, 2021). A site's number counts its element's sites in the structure's order.", "The gradients are those of the magnetic state, whose order, uneven filling of the orbitals or slight distortion can give a site a gradient or an asymmetry that the structure's symmetry forbids. Where it makes a site's atoms differ, the largest is given. An NQR line leaves out the hyperfine field of that order, which would split it.", "Our tests had no ²H, and no ¹⁴N in a molecule. Where water or a CH₃, NH₃ or NH₄ group turns, a measured coupling is an average, and can be far smaller.", "The remaining notes are on the crystal's structure and ground state.", "Without a U, the gap in r²SCAN+rVV10 of a compound with moments on an open d shell can be several times too narrow.", "r²SCAN+rVV10 can choose the wrong magnetic order, or give one to a crystal that really has none."], "caution": "Some of these results are doubtful; see the notes after them.", "values": {"sites": {"N1": {"Vzz_1e21_V_per_m2": -6.22, "asymmetry": 0.37, "isotope": "14N", "quadrupole_coupling_size_MHz": 3.07, "highest_NQR_line_MHz": 2.59}, "N2": {"Vzz_1e21_V_per_m2": -5.88, "asymmetry": 0.39, "isotope": "14N", "quadrupole_coupling_size_MHz": 2.91, "highest_NQR_line_MHz": 2.46}, "H1": {"Vzz_1e21_V_per_m2": 2.68, "asymmetry": 0.07, "isotope": "2H", "quadrupole_coupling_size_MHz": 0.185, "highest_NQR_line_MHz": 0.142}, "H2": {"Vzz_1e21_V_per_m2": 2.66, "asymmetry": 0.08, "isotope": "2H", "quadrupole_coupling_size_MHz": 0.184, "highest_NQR_line_MHz": 0.142}, "H3": {"Vzz_1e21_V_per_m2": 2.8, "asymmetry": 0.08, "isotope": "2H", "quadrupole_coupling_size_MHz": 0.194, "highest_NQR_line_MHz": 0.149}, "H4": {"Vzz_1e21_V_per_m2": 2.78, "asymmetry": 0.09, "isotope": "2H", "quadrupole_coupling_size_MHz": 0.192, "highest_NQR_line_MHz": 0.148}, "H5": {"Vzz_1e21_V_per_m2": 3.81, "asymmetry": 0.14, "isotope": "2H", "quadrupole_coupling_size_MHz": 0.263, "highest_NQR_line_MHz": 0.207}, "H6": {"Vzz_1e21_V_per_m2": 4.02, "asymmetry": 0.13, "isotope": "2H", "quadrupole_coupling_size_MHz": 0.278, "highest_NQR_line_MHz": 0.218}, "H7": {"Vzz_1e21_V_per_m2": 3.98, "asymmetry": 0.13, "isotope": "2H", "quadrupole_coupling_size_MHz": 0.275, "highest_NQR_line_MHz": 0.216}, "H8": {"Vzz_1e21_V_per_m2": 3.82, "asymmetry": 0.14, "isotope": "2H", "quadrupole_coupling_size_MHz": 0.264, "highest_NQR_line_MHz": 0.207}, "Cu": {"Vzz_1e21_V_per_m2": -11.9, "asymmetry": 0.01, "Vzz_axis": "along a", "isotope": "63Cu", "quadrupole_coupling_size_MHz": 63.5, "highest_NQR_line_MHz": 31.7}, "V": {"Vzz_1e21_V_per_m2": 11.1, "asymmetry": 0.04, "isotope": "51V", "quadrupole_coupling_size_MHz": 14.0, "highest_NQR_line_MHz": 2.99}, "C1": {"Vzz_1e21_V_per_m2": 3.3, "asymmetry": 0.94}, "C2": {"Vzz_1e21_V_per_m2": 3.27, "asymmetry": 0.94}, "C3": {"Vzz_1e21_V_per_m2": 3.18, "asymmetry": 0.9}, "C4": {"Vzz_1e21_V_per_m2": 3.16, "asymmetry": 0.9}, "O1": {"Vzz_1e21_V_per_m2": -14.6, "asymmetry": 0.76, "isotope": "17O", "quadrupole_coupling_size_MHz": 9.06, "highest_NQR_line_MHz": 2.5}, "O2": {"Vzz_1e21_V_per_m2": -14.6, "asymmetry": 0.77, "isotope": "17O", "quadrupole_coupling_size_MHz": 9.02, "highest_NQR_line_MHz": 2.48}, "F1": {"Vzz_1e21_V_per_m2": 7.37, "asymmetry": 0.86}, "F2": {"Vzz_1e21_V_per_m2": 7.04, "asymmetry": 0.31}, "F3": {"Vzz_1e21_V_per_m2": 8.56, "asymmetry": 0.37}, "F4": {"Vzz_1e21_V_per_m2": 6.19, "asymmetry": 0.44}}}, "structure": {"cell": {"a": 8.31, "b": 9.718, "c": 9.62, "beta": 91.9}, "sites": [["N", "4g", 0.0016, 0.1007, 0.1016], ["N", "4g", 0.0036, 0.3974, 0.1002], ["H", "4g", 0.1626, 0.2955, 0.5305], ["H", "4g", 0.1694, 0.4773, 0.7081], ["H", "4g", 0.1851, 0.0084, 0.8116], ["H", "4g", 0.1877, 0.19, 0.9941], ["H", "4g", 0.371, 0.0689, 0.666], ["H", "4g", 0.3717, 0.3512, 0.9502], ["H", "4g", 0.3766, 0.1671, 0.545], ["H", "4g", 0.3803, 0.4709, 0.8478], ["Cu", "2e", 0, 0.2503, 0.25], ["V", "2f", 0.5, 0.2344, 0.25], ["C", "4g", 0.0893, 0.3865, 0.5152], ["C", "4g", 0.0931, 0.4891, 0.6155], ["C", "4g", 0.1014, 0.0047, 0.8952], ["C", "4g", 0.1029, 0.1058, 0.9968], ["O", "4g", 0.3024, 0.131, 0.6115], ["O", "4g", 0.3041, 0.4117, 0.8936], ["F", "2f", 0.5, 0.0423, 0.25], ["F", "2f", 0.5, 0.425, 0.25], ["F", "4g", 0.2786, 0.2359, 0.266], ["F", "4g", 0.4679, 0.2304, 0.0614]], "relaxed_in": "r²SCAN+rVV10", "starting_structure": "a measured one from the Crystallography Open Database"}, "ground_state": {"method": "r²SCAN+rVV10", "program": "dft", "energy_above_hull_meV_per_atom": 207, "magnetic_order": "antiferromagnetic", "kind_of_order_is_decided_in_this_method": false}, "notes_on_the_results": {"notes": ["By Löwdin's projections, Cu's d orbitals hold 9.32 electrons, and dxy + dx²−y² − (dxz + dyz)/2 − dz² is −0.57, with z along the axis of Vzz. These counts move charge from anions to cations, so they compare only between sites with like neighbours, and to about 0.03 electron. A positive imbalance makes Vzz more positive, but uneven p orbitals, which aren't counted, often outweigh it.", "Where the asymmetry is near 1, Vzz's sign and axis say little.", "The remaining notes are on the crystal's structure and ground state.", "The crystal's relaxation began in space group P4/nbm with 80 atoms in the primitive cell, and didn't keep that symmetry.", "The magnetic order is undecided, since the lowest states are too close to rank with confidence."]}, "run_times": {"this_property": ["r²SCAN+rVV10 single point with electric field gradients (160 atoms, 32 k-points, spin-polarised): 74 min on 16 vCPUs (Intel Xeon).", "r²SCAN+rVV10 single point (160 atoms, 32 k-points, spin-polarised): 30 min on 16 vCPUs (AMD EPYC).", "Together these used 28 vCPU-hours."]}}